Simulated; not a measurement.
{"formula": "TlBaPuCl6", "space_group": "Cc", "property": "orbital make-up of the electronic states", "method": {"name": "r²SCAN+U (U = 1 eV on Pu), with Löwdin's projections of the states", "program": "dft", "known_error": "We haven't tested it with a U on an f shell, and without a U another choice of orbitals often changes a share by 10 to 60% of itself, and typically moves a centre by 0.1 eV, or by 0.3 for an early metal's d and 0.7 for a metal's p."}, "notes": ["The DFT code projects the states on free atoms' orbitals, made orthogonal by Löwdin's method, and our own script averages over energy, so counts and shares are approximate.", "A shell's centre is the mean energy of the middle 80% of its filled states, over all its element's atoms, and its marks are the means around their 10% and 90% points. Its count includes its share of the bonds, so a formally empty shell has one too.", "The U lowers the filled states of the shell that it acts on and raises the empty ones, so these figures depend on its size.", "In reality the 5f states of Pu are much changed by spin–orbit coupling and by correlation, which are left out, so their figures are only a rough guide.", "The shares of the highest filled and the lowest empty state are means over any states that are degenerate with them. Those within 0.3 eV can differ, since a flatter band nearby can outweigh that state.", "The rest of the states lies in shells that aren't named, such as most elements' outer s, or in no orbital, as between the atoms. Most metals' empty p shells aren't projected on, so their neighbours' counts and shares take in part of that weight.", "The empty d shell of Ba is projected on for the shares, and not for the counts.", "The d shells of Ba and Pu are wide enough to take in part of the neighbours' states, so their weight in the filled states can be too high.", "These states are calculated without spin–orbit coupling, which would split Ba 5p and Tl 6p.", "The remaining notes are on the crystal's structure and ground state.", "With spin–orbit coupling a gap in r²SCAN+U is usually too narrow, so it needn't be nearer the real one than the gap without.", "r²SCAN+U can choose the wrong magnetic order, or give one to a crystal that really has none."], "caution": "The crystal's structure or ground state is in some doubt; see the notes after the results.", "values": {"filled_shells": {"Tl 6s": {"electrons_per_atom": 2.0, "centre_eV": -3.5, "lower_mark_eV": -4.9, "upper_mark_eV": -1.3}, "Tl 6p": {"electrons_per_atom": 0.7, "centre_eV": null, "lower_mark_eV": null, "upper_mark_eV": -2.1}, "Ba 5p": {"electrons_per_atom": 6.0, "centre_eV": -12.43, "lower_mark_eV": -12.8, "upper_mark_eV": -12.4}, "Pu 6d": {"electrons_per_atom": 1.8, "centre_eV": null, "lower_mark_eV": null, "upper_mark_eV": -2.6}, "Pu 5f": {"electrons_per_atom": 5.2, "centre_eV": -0.61, "lower_mark_eV": -2.3, "upper_mark_eV": 0.0}, "Cl 3p": {"electrons_per_atom": 5.5, "centre_eV": -2.69, "lower_mark_eV": -3.7, "upper_mark_eV": -1.7}}, "shares_within_0.3_eV_of_the_valence_band_top_percent": {"Pu 5f": 92, "Cl 3p": 7, "the rest": 1}, "shares_within_0.3_eV_of_the_conduction_band_bottom_percent": {"Pu 5f": 92, "Cl 3p": 6, "Ba 5d": 1, "the rest": 1}, "shares_of_the_highest_filled_state_percent": {"Pu 5f": 94, "Cl 3p": 5, "the rest": 1}, "shares_of_the_lowest_empty_state_percent": {"Pu 5f": 93, "Cl 3p": 4, "the rest": 1}, "other_spins_edge_below_the_valence_band_top_eV": 0.99, "other_spins_edge_above_the_conduction_band_bottom_eV": 1.63, "top_and_bottom_have_opposite_spins": false}, "structure": {"cell": {"a": 7.669, "b": 13.329, "c": 10.501, "beta": 90.01}, "sites": [["Tl", "4a", 0, 0.0001, 0], ["Ba", "4a", 0.0001, 0.3339, 0.7152], ["Pu", "4a", 0.4991, 0.1676, 0.6539], ["Cl", "4a", 0.077, 0.4919, 0.9999], ["Cl", "4a", 0.1981, 0.2151, 0.996], ["Cl", "4a", 0.2177, 0.2067, 0.5021], ["Cl", "4a", 0.2766, 0.0235, 0.7499], ["Cl", "4a", 0.3217, 0.3717, 0.2525], ["Cl", "4a", 0.3994, 0.3496, 0.7506]], "relaxed_in": "r²SCAN+U (U = 1 eV on Pu)", "starting_structure": "a calculated one from the Alexandria database"}, "ground_state": {"method": "r²SCAN+U", "program": "dft", "energy_above_hull_meV_per_atom": 59, "magnetic_order": "ferromagnetic", "kind_of_order_is_decided_in_this_method": false}, "notes_on_the_results": {"notes": ["Part of Tl 6p lies far down, among the s bands, which pull its lower mark down to −14.9 eV, and can pull its centre too, which comes out at −5.39 eV, so neither is given as a value.", "Part of Pu 6d lies far down, among the s bands, which pull its lower mark down to −15.0 eV, and can pull its centre too, which comes out at −6.09 eV, so neither is given as a value.", "Energies are from the valence-band top, and states are counted down to −12 eV, or −17 for Tl 6s, Tl 6p, Ba 5p, Pu 6d and Cl 3p. A shell may have gaps between its marks, so its centre is a mean and needn't be a level. Weight in a distant band can pull a mark far out, and the centre too.", "The highest energy at which Ba 5p holds most of the states is −12.35 eV, and the next band begins 2.15 eV above that.", "The remaining notes are on the crystal's structure and ground state.", "The crystal's relaxation moved far from the starting structure.", "The crystal's structure is within 0.1 Å of space group P31c.", "The crystal's relaxation began in space group P-31c with 18 atoms in the primitive cell, and didn't keep that symmetry.", "The ground state's moments on plutonium are the spins alone, without the orbital moments that spin–orbit coupling brings. The real moments on plutonium, and their order, may be quite different, or they may vanish.", "The magnetic order is undecided, since the lowest states are too close to rank with confidence.", "The electrons with a U may settle in several states, and this is the lowest that a search found in this cell. An order of f orbitals can distort a crystal far more here than it really does."]}, "run_times": {"this_property": ["r²SCAN+U single point with density of states, 2 runs (18 atoms, 48 k-points, 486-point k-mesh for the density of states, spin-polarised): 5.4 to 7.6 min each on 16 vCPUs (Intel Xeon).", "Of these, the runs added for the analysis of the shells (methods run: r²SCAN+U) used 2.0 vCPU-hours.", "Of these, the runs added for the analysis of the band edges (methods run: r²SCAN+U) used 86 vCPU-minutes.", "A calculation may also rest on runs that weren't added for it."]}}